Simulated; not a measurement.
{"formula": "Tb2Tl", "space_group": "Pmmn", "property": "Bader charges", "method": {"name": "r²SCAN, with Bader's analysis of the density", "program": "our DFT code", "known_error": "In our tests on ten compounds of lanthanides with 4f in the core, our DFT code's charge on the lanthanide was 0.03 to 0.08 e higher than VASP's, and no other element's differed by more."}, "notes": ["Sites are numbered by element in the order of the structure's list, and are given only where an element's atoms differ by 0.05 e or more.", "A Bader charge is not an oxidation state: in a salt it's usually smaller, and in an alloy it also counts how the atoms share the space.", "Our own script averages the atoms' charges, and gives any maximum of the density on a bond between two like atoms of a non-metal or metalloid to those atoms.", "Electrons between the atoms, as in an electride, count as an atom's unless the density has a maximum there.", "The values leave out spin–orbit coupling.", "The remaining notes are on the crystal's structure and ground state.", "Tb is calculated as trivalent, with its 4f electrons held in the core, so their moment and levels are left out. Its PAW file is pslibrary's, regenerated with an added f projector that was set by agreement with VASP.", "The ground state's values with spin–orbit coupling are our DFT code's without it, plus the changes that VASP finds in r²SCAN, since our DFT code can't add it with our PAW files that hold 4f electrons in the core."], "caution": "The crystal's structure or ground state is in some doubt; see the notes after the results.", "structure": {"origin_choice": 2, "cell": {"a": 5.42, "b": 6.728, "c": 9.284}, "sites": [["Tb", "2a", 0.25, 0.25, 0.0774], ["Tb", "2b", 0.25, 0.75, 0.4073], ["Tb", "4e", 0.25, 0.5132, 0.7415], ["Tl", "2a", 0.25, 0.25, 0.416], ["Tl", "2b", 0.25, 0.75, 0.078]], "relaxed_in": "r²SCAN", "starting_structure": "a measured one from the Crystallography Open Database"}, "values": {"mean_charges_e": {"Tb": 1.05, "Tl": -2.1}, "charges_of_unlike_sites_e": {"Tb1": 1.22, "Tb2": 1.17, "Tb3": 0.9}, "mean_basin_volumes_Å3": {"Tb": 22.4, "Tl": 39.9}}, "ground_state": {"method": "r²SCAN", "program": "our DFT code", "energy_above_hull_meV_per_atom": 15, "magnetic_order_without_4f_moments": "ferromagnetic", "kind_of_order_is_decided_in_this_method": false}, "notes_on_the_results": {"notes": ["The remaining notes are on the crystal's structure and ground state.", "The crystal's relaxation began in space group P6_3/mmc with 6 atoms in the primitive cell, and didn't keep that symmetry.", "The magnetic order is undecided, since the lowest states are too close to rank with confidence. DFT often gives a metal weak moments, outside its 4f shells, that the real one lacks, so this one's may not be real.", "Its lanthanide's own metal may have a lower magnetic order or stacking than we have counted, which could raise the energy above the hull slightly."]}, "run_times": {"this_property": ["Our DFT code, r²SCAN single point with Bader charges (24 atoms, 288 k-points, spin-polarised): 5.0 min on 16 vCPUs (AMD EPYC)."]}}